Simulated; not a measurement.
{"formula": "Ca3Mg2Cu2Sb4", "space_group": "P-3m1", "property": "surface energy and band edges", "of": {"face": "(1 0 -1 0)", "termination": "half a plane of Ca, with MgCuSb2 at 1.30 Å beneath it as cut"}, "method": {"name": "r²SCAN+rVV10 on a slab, with HSE06 for the band edges that are marked so", "program": "dft", "known_error": "In our tests on ten faces, ionisation energies were on average 0.4 eV off in HSE06 and 0.8 in r²SCAN, and up to 1.1 and 1.7 too low (MgO), and seven faces' affinities 0.3 and 0.4 eV off on average, and up to 0.9 and 1.2; the surface energy is untested."}, "notes": ["The cut leaves half of one plane on each side, and a face that ends in a whole plane can have very different values.", "The slab is bare and stoichiometric. A learned potential (PET-OMat) chose its cut and starting positions, from which r²SCAN+rVV10 relaxed it, with its middle held. A reconstruction may have been missed.", "The remaining notes are on the crystal's structure and ground state.", "With spin–orbit coupling a gap in r²SCAN+rVV10 is usually too narrow, so it needn't be nearer the real one than the gap without."], "caution": "Some of these results are doubtful; see the notes after them.", "structure": {"cell": {"a": 4.508, "c": 15.697}, "sites": [["Ca", "1a", 0, 0, 0], ["Ca", "2c", 0, 0, 0.2564], ["Mg", "2d", "1/3", "2/3", 0.4381], ["Cu", "2d", "1/3", "2/3", 0.8702], ["Sb", "2d", "1/3", "2/3", 0.1278], ["Sb", "2d", "1/3", "2/3", 0.6244]], "relaxed_in": "r²SCAN+rVV10", "starting_structure": "a calculated one from the Alexandria database", "slab": {"atoms": 110, "thickness_A": 19.5, "surface_cell": {"a": 9.02, "b": 15.7, "gamma": 90.0}}}, "values": {"surface_energy_J_per_m2": 1.01, "ionisation_energy_eV": 2.42, "electron_affinity_eV": 2.1, "ionisation_energy_hse06_eV": 2.51, "electron_affinity_hse06_eV": 1.89, "gap_at_face_eV": 0.32, "tensile_surface_stress_averaged_over_directions_N_per_m": 0.1, "outer_atoms_move_out_from_slab_middle_A": {"Ca": {"least": -0.55, "greatest": -0.28}}}, "ground_state": {"method": "r²SCAN+rVV10", "program": "dft", "energy_above_hull_meV_per_atom": 13, "magnetic_order": "none"}, "notes_on_the_results": {"notes": ["Relaxing forms new Cu–Sb bonds of 2.69 Å in place of severed ones.", "It moves Cu atoms by up to 1.1 Å, so the values are of a face that has rearranged, and may no longer end as it was cut.", "The cut breaks 12.7 Ca–Sb (3.21 to 3.29 Å), 2.8 Cu–Sb (2.60 Å) and 2.8 Mg–Sb (2.78 Å) bonds per nm², besides 8.5 Ca–Cu (3.27 to 3.31 Å) and 1.4 Mg–Mg (3.25 Å) contacts, for the two new faces together.", "The values leave out spin–orbit coupling, which takes the crystal's gap from 0.32 to 0.18 eV, and can move both band edges.", "Another cut of this face, which the learned potential puts about as low or lower, wasn't calculated to the end or failed a check.", "The remaining notes are on the crystal's structure and ground state.", "In r²SCAN+rVV10, a gap as narrow as this crystal's is often half the real one, or less."]}, "run_times": {"this_property": ["The learned potential PET-OMat, first guess at the structure, which DFT may not use (11 atoms): 9 s on 4 vCPUs (Intel Xeon).", "The learned potential PET-OMat, screening and relaxations of candidate slabs, 3 runs (at most 128 atoms): from 72 s (1 face) to 5.1 min (14 faces) on 16 vCPUs, summing to 9.3 min.", "r²SCAN+rVV10 relaxation in a fixed cell (11 atoms, 25 k-points, cell with vacuum, 4 steps): 23 s on 4 vCPUs (Intel Xeon).", "r²SCAN+rVV10 relaxation in a fixed cell, 5 runs (cell with vacuum): from 12 s (22 atoms, 25 k-points, 2 steps) to 3.6 min (110 atoms, 6 k-points, 8 steps) on 16 vCPUs, summing to 8.7 min.", "r²SCAN+rVV10 single point, 5 runs (11 atoms): from 9 s (16 k-points, cell with vacuum) to 42 s (126 k-points) on 4 vCPUs (Intel Xeon), summing to 2.1 min.", "r²SCAN+rVV10 single point, 11 runs: from 12 s (22 atoms, 49 k-points, cell with vacuum) to 4.7 min (55 atoms, 48 k-points, cell with vacuum) on 16 vCPUs, summing to 17 min.", "r²SCAN+rVV10 single point with band energies, 3 runs (cell with vacuum): from 15 s (22 atoms, 49 k-points, bands at 12 k-points) to 9.6 min (110 atoms, 8 k-points, bands at 14 k-points) on 16 vCPUs, summing to 11 min.", "r²SCAN+rVV10 single point with band energies, 2 runs (11 atoms, bands at 1 k-point): 17 s (72 k-points) and 19 s (98 k-points) on 4 vCPUs (Intel Xeon).", "HSE06 single point (11 atoms, 72 k-points): 25 s on 16 vCPUs (AMD EPYC).", "HSE06 single point, 3 runs (cell with vacuum): from 14 s (11 atoms, 16 k-points) to 8.6 min (66 atoms, 4 k-points) on 16 vCPUs (Intel Xeon), summing to 12 min.", "Together these used 16 vCPU-hours.", "These runs were for 4 cuts of its faces together."]}}